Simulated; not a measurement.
{"material": "amorphous SiO₂/largely crystalline HfO₂ with an oxide layer of 75% Y and 25% Mg", "family": "dipole layers between amorphous silica and largely crystalline hafnia", "design": {"dopant": "Mg", "codopant": "Y", "share": 75}, "added_cations_1e14_per_cm2": {"Mg": 1.81, "Y": 5.44}, "method": "Learned potentials made this structure. NEP89 quenched the two films, and PET-MAD relaxed them, and then, with every mass set to 25 u, melted the middle of the stack at 5000 K, held it at 3200 K for 4.5 ps, cooled it to 1400 K in 9 ps and then to 100 K, and relaxed it. r²SCAN at 500 eV (PAW, Γ point, dipole correction) then relaxed it for up to 12 steps, towards 0.12 eV/Å. Atoms tagged 0 stayed where the potentials put them, and those tagged 2 moved as one body. The undoped stacks' and crystalline oxides' values were calculated beforehand in the DFT code, with the same PAW files. A threshold shift is the vacuum step of a blank, which is the same stack with a layer of HfO₂, less this stack's.", "check_against_measurements": "This method missed its check: for six elements, differences between mean shifts were 0.32 V off, where 0.25 was allowed and predicting no change gives 0.44. That supports a large change's direction, and not its size. The other quantities are unchecked. Measured with Y alone, in other stacks: −0.14 V for 0.1 nm of its oxide, and −0.22 V for 0.7 nm (Zheng et al., IEEE Transactions on Electron Devices, 2022).", "limits": "There is no silicon channel, gate metal or fixed charge, and the layer was put at the interface by hand. The potentials have no explicit long-range electrostatics. PET-MAD's energies favour large dipoles more than r²SCAN's do, so it probably exaggerates differences between layers. The slab's free faces can set its gap. The melt's height is fixed by an assumed volume for each oxide, which the added thickness mostly repeats.", "note": "This is one small glass. Its step scatters from glass to glass by 0.6 to 1.2 V, depending on the layer, so only the mean of many is a prediction. A state's shares are as the DFT code divides it among the atoms, and another division would give other shares.", "zero_of_the_shifts": "The blank only adds HfO₂ to HfO₂, which should shift nothing, yet its vacuum step lies 0.26 ± 0.05 V from that of the stack with no layer, for an unknown cause. So the zero of these shifts is unsure by about that much, and those from the blank were mostly more negative than the measured ones.", "threshold_shift_of_all_cells_V": {"mean": -0.417, "standard_error": 0.074, "cells": 127, "mean_from_the_stack_with_no_layer": -0.151}, "r2SCAN": {"vacuum_step_hafnia_less_silica_eV": -0.206, "slab_gap_eV": 3.945, "highest_filled_state_shares": {"O": 0.95, "Si": 0.0, "Hf": 0.05, "Y": 0.0, "Mg": 0.0}, "lowest_empty_state_shares": {"O": 0.59, "Si": 0.21, "Hf": 0.06, "Y": 0.12, "Mg": 0.02}, "threshold_shift_V": -1.411, "largest_force_left_eV_per_angstrom": 0.075, "dopants": {"Mg": {"effective_coordination_number": 3.9, "oxygen_bond_angstrom": 1.97, "share_of_its_oxygens_on_Si": 0.44, "share_of_its_oxygens_on_Hf": 0.67}, "Y": {"effective_coordination_number": 5.07, "oxygen_bond_angstrom": 2.261, "share_of_its_oxygens_on_Si": 0.65, "share_of_its_oxygens_on_Hf": 0.52}}, "Si_O_Si_bridges": 39, "oxygens_on_one_Si": 18, "O_O_bonds": 0}, "structure_from_the_learned_potentials": {"cell_angstrom": [10.5, 10.5, 29.0], "elements": "O O O O Si O Si O O O O O Si O O Si Si Si O Si Si O O O Si O Si O O Si O O O Si O O O O O Si Si O O Si O O O O O Si Si O O O O O O Si Si O Si O O O Si Si O O Si O O Si O O Hf Hf O O O O O O O O O Hf Hf O Hf O Hf Hf Hf Hf O O Hf O Hf O O O O O O O O Hf Hf O Hf Hf Hf O O O Hf O O O O O O Hf O Hf O O O O O O Hf Hf O O O Hf O O O O Hf Hf Y O O Y Y O Mg O O Y O O Y Mg O O O Y O", "tags": "1011000011011110101110010000111011011111000100010111010000001110010100101121121211222112121112222122121112122222112222212112111112122121111222121111111111111111111", "positions_angstrom": [[4.257, 8.021, 10.445], [8.443, 6.073, 7.928], [5.785, 3.883, 11.942], [5.013, 10.134, 11.719], [9.724, 2.888, 8.409], [2.887, 0.908, 8.114], [4.263, 3.494, 7.081], [10.034, 6.24, 5.918], [0.501, 9.71, 10.215], [0.654, 1.557, 11.564], [4.219, 4.968, 6.415], [9.228, 6.324, 10.591], [3.705, 1.75, 9.283], [4.812, 5.456, 10.208], [4.176, 4.389, 16.518], [7.697, 0.242, 5.939], [0.836, 1.637, 13.193], [8.454, 5.959, 6.295], [6.825, 1.304, 11.71], [2.002, 5.864, 12.231], [6.195, 5.056, 10.92], [3.634, 6.554, 8.276], [2.22, 6.694, 6.112], [9.154, 10.368, 11.718], [1.938, 1.7, 7.027], [7.77, 4.581, 5.704], [6.352, 8.117, 6.198], [4.83, 7.526, 6.054], [7.393, 4.595, 9.861], [5.924, 0.516, 10.651], [0.887, 1.589, 16.013], [3.028, 2.708, 6.325], [8.908, 8.736, 9.026], [8.762, 5.378, 9.357], [8.655, 2.882, 7.222], [9.451, 1.679, 9.57], [6.842, 6.381, 11.633], [1.548, 4.334, 12.356], [3.236, 1.928, 10.786], [10.1, 0.688, 10.699], [7.491, 9.409, 8.582], [9.236, 10.458, 5.495], [0.541, 7.594, 8.013], [8.434, 6.349, 12.065], [6.641, 9.567, 5.466], [3.904, 3.24, 8.674], [10.012, 4.357, 9.044], [6.864, 9.802, 10.033], [6.643, 8.289, 7.781], [3.723, 6.602, 9.877], [0.977, 0.121, 16.691], [2.541, 8.999, 12.231], [7.672, 0.173, 7.573], [8.757, 7.805, 12.724], [0.144, 10.117, 7.78], [0.609, 8.67, 5.612], [5.844, 3.1, 6.91], [0.024, 8.908, 8.861], [0.727, 7.261, 6.412], [7.322, 1.73, 5.387], [4.464, 6.717, 13.97], [7.581, 0.011, 14.478], [2.309, 6.3, 10.661], [1.306, 0.767, 5.855], [0.179, 10.134, 6.15], [4.056, 8.804, 11.869], [0.671, 2.4, 7.828], [3.467, 7.055, 15.181], [3.73, 6.478, 6.679], [7.495, 7.1, 5.653], [5.199, 1.084, 9.357], [7.357, 3.101, 6.293], [7.256, 8.454, 18.893], [0.121, 1.914, 20.005], [7.579, 7.055, 23.185], [1.299, 3.714, 19.427], [0.892, 6.699, 13.05], [8.727, 1.805, 23.613], [5.163, 5.192, 19.968], [9.053, 3.556, 21.8], [6.79, 2.78, 14.738], [10.296, 8.766, 19.948], [3.477, 5.301, 23.611], [1.079, 3.552, 21.607], [1.04, 8.804, 23.566], [2.734, 2.807, 16.253], [9.291, 1.943, 18.463], [8.728, 8.803, 23.613], [6.182, 3.535, 19.378], [6.328, 3.557, 21.6], [6.118, 1.4, 16.116], [2.936, 5.94, 16.778], [3.549, 8.926, 18.048], [7.579, 3.555, 23.187], [3.483, 8.808, 23.609], [6.287, 8.806, 23.554], [4.919, 8.807, 22.08], [0.209, 0.266, 18.129], [10.171, 8.805, 22.091], [3.482, 1.805, 23.609], [8.838, 4.932, 16.079], [3.798, 3.555, 21.792], [8.11, 0.444, 19.093], [7.053, 5.594, 18.166], [2.504, 2.674, 18.211], [3.803, 7.056, 21.8], [2.007, 7.628, 17.521], [4.918, 1.807, 22.08], [7.582, 0.054, 23.186], [1.038, 1.806, 23.568], [10.17, 1.806, 22.092], [2.332, 3.554, 23.19], [6.249, 10.388, 19.408], [10.237, 9.722, 16.009], [9.051, 7.058, 21.795], [6.282, 5.306, 23.557], [2.332, 7.055, 23.191], [6.329, 7.054, 21.598], [1.081, 7.058, 21.606], [2.223, 5.436, 18.82], [3.802, 0.058, 21.793], [10.425, 3.614, 17.939], [3.553, 5.794, 12.887], [2.337, 0.054, 23.192], [9.99, 2.454, 13.825], [5.94, 6.988, 19.273], [5.392, 1.758, 19.919], [8.165, 3.47, 19.191], [4.287, 1.745, 15.597], [1.034, 5.309, 23.558], [8.711, 5.009, 12.92], [8.725, 5.308, 23.61], [4.916, 5.304, 22.082], [9.089, 5.186, 18.066], [6.286, 1.808, 23.554], [4.956, 8.823, 19.886], [10.375, 5.336, 19.934], [1.071, 7.152, 19.345], [9.954, 6.987, 17.989], [9.055, 0.055, 21.8], [1.081, 0.054, 21.611], [6.33, 0.054, 21.6], [9.325, 0.8, 15.001], [10.166, 5.308, 22.086], [9.153, 9.038, 18.126], [2.494, 10.184, 16.871], [6.173, 2.839, 17.458], [10.368, 4.679, 14.383], [3.509, 3.299, 12.349], [0.458, 0.13, 13.724], [1.094, 10.409, 19.769], [2.361, 8.924, 19.586], [2.236, 2.203, 13.734], [7.314, 9.514, 12.588], [4.572, 7.148, 17.82], [1.678, 4.607, 15.773], [0.437, 8.807, 12.497], [7.213, 2.923, 12.848], [5.778, 5.957, 14.434], [4.91, 8.07, 13.088], [5.398, 10.384, 17.576], [6.477, 4.64, 15.949], [8.472, 1.46, 16.633]]}, "structure_after_r2SCAN": {"cell_angstrom": [10.5, 10.5, 29.0], "elements": "O O O O Si O Si O O O O O Si O O Si Si Si O Si Si O O O Si O Si O O Si O O O Si O O O O O Si Si O O Si O O O O O Si Si O O O O O O Si Si O Si O O O Si Si O O Si O O Si O O Hf Hf O O O O O O O O O Hf Hf O Hf O Hf Hf Hf Hf O O Hf O Hf O O O O O O O O Hf Hf O Hf Hf Hf O O O Hf O O O O O O Hf O Hf O O O O O O Hf Hf O O O Hf O O O O Hf Hf Y O O Y Y O Mg O O Y O O Y Mg O O O Y O", "tags": "1011000011011110101110010000111011011111000100010111010000001110010100101121121211222112121112222122121112122222112222212112111112122121111222121111111111111111111", "positions_angstrom": [[4.389, 8.08, 10.369], [8.443, 6.073, 7.928], [5.935, 3.985, 11.927], [5.066, 10.206, 11.676], [9.724, 2.888, 8.409], [2.887, 0.908, 8.114], [4.263, 3.494, 7.081], [10.034, 6.24, 5.918], [0.49, 9.674, 10.226], [0.795, 1.591, 11.349], [4.219, 4.968, 6.415], [9.329, 6.375, 10.528], [3.754, 1.732, 9.26], [4.896, 5.502, 10.164], [4.384, 4.128, 15.873], [7.697, 0.242, 5.939], [1.031, 1.645, 12.967], [8.454, 5.959, 6.295], [6.881, 1.421, 11.551], [2.204, 5.854, 12.19], [6.28, 5.144, 10.885], [3.634, 6.554, 8.276], [2.22, 6.694, 6.112], [9.203, 10.464, 11.786], [1.938, 1.7, 7.027], [7.77, 4.581, 5.704], [6.352, 8.117, 6.198], [4.83, 7.526, 6.054], [7.458, 4.622, 9.85], [5.966, 0.571, 10.588], [1.041, 1.361, 15.708], [3.028, 2.708, 6.325], [8.908, 8.736, 9.008], [8.81, 5.404, 9.341], [8.655, 2.882, 7.222], [9.434, 1.67, 9.554], [6.951, 6.489, 11.537], [1.833, 4.302, 12.203], [3.412, 1.901, 10.798], [10.134, 0.688, 10.676], [7.491, 9.409, 8.582], [9.236, 10.458, 5.495], [0.541, 7.594, 8.013], [8.536, 6.349, 11.996], [6.641, 9.567, 5.466], [3.904, 3.24, 8.674], [10.012, 4.357, 9.044], [6.898, 9.805, 10.035], [6.643, 8.289, 7.781], [3.811, 6.658, 9.856], [1.164, -0.176, 16.205], [2.666, 8.913, 12.2], [7.672, 0.173, 7.573], [8.897, 7.772, 12.692], [0.144, 10.117, 7.78], [0.609, 8.67, 5.612], [5.844, 3.1, 6.91], [0.024, 8.908, 8.861], [0.727, 7.261, 6.412], [7.322, 1.73, 5.387], [4.736, 6.741, 13.866], [7.61, -0.118, 14.326], [2.408, 6.401, 10.648], [1.306, 0.767, 5.855], [0.179, 10.134, 6.15], [4.18, 8.836, 11.81], [0.671, 2.4, 7.828], [3.765, 7.084, 15.088], [3.73, 6.478, 6.679], [7.495, 7.1, 5.653], [5.234, 1.034, 9.242], [7.357, 3.101, 6.293], [7.511, 8.132, 18.406], [0.51, 1.564, 19.588], [7.959, 6.721, 22.789], [1.63, 3.387, 19.031], [1.048, 6.591, 13.047], [9.107, 1.471, 23.216], [5.455, 4.867, 19.587], [9.433, 3.223, 21.404], [7.049, 2.651, 14.451], [10.643, 8.453, 19.55], [3.857, 4.968, 23.214], [1.459, 3.218, 21.211], [1.42, 8.471, 23.169], [2.943, 2.544, 15.805], [9.626, 1.604, 18.088], [9.108, 8.469, 23.217], [6.495, 3.229, 19.007], [6.708, 3.223, 21.204], [6.313, 1.179, 15.729], [3.188, 5.646, 16.481], [3.806, 8.632, 17.47], [7.959, 3.221, 22.79], [3.863, 8.475, 23.213], [6.666, 8.473, 23.158], [5.299, 8.473, 21.683], [0.485, -0.125, 17.694], [10.55, 8.472, 21.694], [3.862, 1.472, 23.212], [9.07, 4.71, 15.788], [4.178, 3.221, 21.396], [8.399, 0.106, 18.642], [7.342, 5.259, 17.865], [2.817, 2.386, 17.777], [4.183, 6.722, 21.404], [2.178, 7.315, 17.115], [5.298, 1.473, 21.683], [7.962, -0.28, 22.79], [1.418, 1.473, 23.171], [10.55, 1.472, 21.696], [2.712, 3.22, 22.793], [6.524, 10.066, 18.994], [10.361, 9.503, 15.501], [9.431, 6.724, 21.398], [6.662, 4.972, 23.161], [2.712, 6.721, 22.794], [6.709, 6.72, 21.202], [1.461, 6.724, 21.21], [2.564, 5.133, 18.44], [4.182, -0.276, 21.396], [10.725, 3.307, 17.582], [3.764, 5.842, 12.81], [2.717, -0.279, 22.795], [10.165, 2.416, 13.573], [6.205, 6.693, 18.928], [5.719, 1.433, 19.528], [8.473, 3.1, 18.812], [4.509, 1.488, 15.13], [1.414, 4.976, 23.162], [8.783, 4.942, 12.738], [9.104, 4.974, 23.213], [5.296, 4.971, 21.685], [9.372, 4.851, 17.772], [6.666, 1.474, 23.157], [5.296, 8.505, 19.522], [10.728, 5.011, 19.551], [1.368, 6.859, 18.956], [10.217, 6.655, 17.66], [9.435, -0.279, 21.404], [1.461, -0.28, 21.214], [6.71, -0.279, 21.204], [9.451, 0.703, 14.633], [10.546, 4.975, 21.689], [9.427, 8.687, 17.722], [2.674, 9.828, 16.267], [6.334, 2.634, 17.087], [10.563, 4.606, 14.195], [3.795, 3.302, 12.326], [0.74, 0.131, 13.463], [1.428, 10.11, 19.35], [2.729, 8.681, 19.068], [2.405, 2.198, 13.585], [7.34, 9.388, 12.466], [4.814, 6.803, 17.497], [1.857, 4.414, 15.485], [0.574, 8.713, 12.524], [7.483, 3.008, 12.61], [6.08, 6.005, 14.269], [5.125, 8.116, 12.974], [5.607, 10.11, 17.169], [6.715, 4.468, 15.665], [8.714, 1.344, 16.278]]}, "run_times": ["melt and quench of 2 cells with the learned potential PET-MAD, 64 runs (163 atoms): 2,088 to 6,359 s each on 4 vCPUs (AMD EPYC, Intel Xeon).", "r²SCAN relaxation, 127 runs (163 atoms): 118 to 863 s each on 16 vCPUs (AMD EPYC, Intel Xeon).", "HSE06 single point, 4 runs (163 atoms): 732 to 803 s each on 16 vCPUs (AMD EPYC, Intel Xeon)."]}